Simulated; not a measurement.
{"formula": "MgCdGe2As4", "space_group": "I-4", "property": "point defect", "of": {"defect": "Cd on Mg's site"}, "method": {"name": "DD-RSH-CAM supercell at one k-point, with the atoms held where r²SCAN+rVV10 left them after a search in PBEsol, and corrected for its size", "program": "VASP 6.6.1, with our DFT code for the band gap and the permittivities, and pydefect 0.10.1 for the correction", "known_error": "This sort of defect wasn't checked systematically, but donors' levels deeper than 0.1 eV were 0.4 eV from measured ones on average, and anion vacancies' 0.2 eV."}, "notes": ["Charges from +2 to −2 were calculated, in a supercell of 48 atoms whose images lie 10.9 Å apart. There, at one mean-value k-point, away from Γ, VASP relaxed 16 defect structures with PBEsol, and then, with r²SCAN+rVV10, the best at each charge that the defect held. A relaxation stops, often at its first step in the second functional, once it is predicted to gain under 4 meV more in the first or 8 meV in the second, and that gain is counted. One that runs out of steps may have up to 50 meV left. The size correction (after Kumagai and Oba) uses a static permittivity of 13.7 to 13.9 by axis.", "An electron that might trap itself beside it wasn't sought. Only the nearest neighbours are listed, so longer bonds may be left out."], "caution": "The crystal's structure or ground state is in some doubt; see the notes after the results.", "values": {"host_band_gap_eV": 1.24, "stable_charges": [0], "transition_levels": []}, "structure": {"cell": {"a": 5.949, "c": 11.142}, "sites": [["Mg", "2a", 0, 0, 0], ["Cd", "2c", 0, 0.5, 0.25], ["Ge", "2b", 0, 0, 0.5], ["Ge", "2d", 0, 0.5, 0.75], ["As", "8g", 0.2232, 0.2532, 0.6232]], "relaxed_in": "r²SCAN+rVV10", "starting_structure": "a calculated one from the Open Quantum Materials Database"}, "ground_state": {"method": "r²SCAN+rVV10", "program": "our DFT code", "energy_above_hull_meV_per_atom": 6, "magnetic_order": "none"}, "notes_on_the_results": {"notes": ["VASP then ran DD-RSH-CAM on one of the defect's structures and on the perfect cell, with the atoms held. Those are the states that were stable in r²SCAN or might become so, and the hybrid hasn't tested any other charge. The valence-band top is the perfect cell's highest level, moved by r²SCAN's step from its k-point to the true top, and the gap of 1.2 eV is DD-RSH-CAM's by our DFT code. DD-RSH-CAM's share of exact exchange falls from 100% at short range to 9% at long range, which is the inverse of the crystal's electronic permittivity, and is half way between at 0.4 Å.", "The defect is neutral at every Fermi level, with no level found in the gap. No positive state was found to be stable in the gap. No negative state was found to be stable in the gap.", "Counting from the valence-band top, the study from r²SCAN+rVV10's energies, in HSE06's gap of 1.1 eV, has no level in the gap.", "At a charge of 0, it has 4 As at 2.64 Å, where Mg had 4 As at 2.60 Å.", "The remaining notes are on the crystal's structure and ground state.", "At its size, the gap in r²SCAN+rVV10 is typically 20 to 40% too narrow, by our tests, and can be under half the real one."]}, "run_times": {"this_property": ["Our DFT code, r²SCAN DFPT permittivity and Born charges with their ground state (8 atoms, 200 k-points, further k-points of its own for the field's response): 5.0 min on 4 vCPUs (Intel Xeon 6975P-C).", "Our DFT code, RPA@r²SCAN dielectric matrix at one q-point with its ground state (8 atoms, 4 k-points, 823 empty bands, 150 eV screening cutoff): 17 s on 16 vCPUs (AMD EPYC).", "Our DFT code, DD-RSH-CAM single point (8 atoms, 75 k-points): 48 s on 16 vCPUs (AMD EPYC).", "Our DFT code, DD-RSH-CAM's screened stand-in single point with band energies (8 atoms, 75 k-points, bands at 2 k-points): 77 s on 16 vCPUs (AMD EPYC).", "Our DFT code, r²SCAN single point, 2 runs (8 atoms): 10 s (4×4×4 k-mesh) and 13 s (200 k-points) on 4 vCPUs.", "Our DFT code, r²SCAN single point with band energies, 3 runs (8 atoms): from 9 s (128 k-points, bands at 3 k-points) to 23 s (128 k-points, bands at 97 k-points) on 4 vCPUs, summing to 45 s.", "Our DFT code, HSE06 single point with band energies (8 atoms, 75 k-points, bands at 2 k-points): 60 s on 16 vCPUs (AMD EPYC).", "Our DFT code, r²SCAN DFPT Γ-point phonons, permittivity and Born charges with their ground state (8 atoms, 200 k-points, further k-points of its own for the field's response): 2.7 min on 16 vCPUs (AMD EPYC).", "pydefect, finite-size charge corrections, 15 runs: 2 to 3 s each on 4 vCPUs, summing to 34 s.", "Its runs, timed or not, include those on the perfect crystal, and the semilocal search for the defect's structures."]}}